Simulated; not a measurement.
{"property": "adsorption energy", "adsorbate": "CH2", "adsorbate_name": "methylene", "adsorbate_formula": "CH2", "surface": "bare Mo(110)", "series": ["Adsorption of CHx on bare Mo(110), changing the number of H", "Adsorption of CH2 on the close-packed faces of bare metals, changing the metal", "Adsorption of CH2 on the metals, nitrides and oxides that meet in selective deposition, changing the surface"], "definition": "The energy of the slab with one adsorbate, less those of the relaxed clean slab and the free adsorbate, so that a negative one means binding. It has no zero-point, thermal or spin–orbit term.", "method": "Plane-wave PAW DFT, with a dipole correction and Gaussian smearing of 0.2 eV, extrapolated to none. r²SCAN+rVV10 relaxed the slabs at a cutoff of 570 eV with a Γ-centred 3×3 mesh. rev-vdW-DF2, vdW-DF2 and RPBE each relaxed the lowest structure and its references again, with no search of its own (so a looser form may be lower in it) and with the slab scaled to its own lattice, at 510 eV (570 for vdW-DF2). The free adsorbate is in a box, at Γ with 0.01 eV of smearing. The DFT code's cutoffs are the middle of a smooth edge, and its single points have its search for lower electronic states. The slab's runs have no spin, and that with the adsorbate was tested for a magnetic state.", "slab": "The slab was cut from the bulk crystal, with 4 atomic layers. The lowest 2 are held at the bulk's places. Its cell has 64 Mo, and one adsorbate on one side, which is 0.89 per nm².", "search": "The learned potential PET-MAD with D3 and another learned potential proposed poses from 208 starts and 24 further moves. DFT took a few steps in 5 trials, and went on to relax 3. The search was for the whole molecule, and didn't look for its reactions, whose products may lie much lower. Starts were put in contact, so a barrier may lie between the gas and a structure here.", "known_errors": "Against 21 measured energies of atoms, CH₃, CO and NO on late transition metals, most at a higher coverage than ours, r²SCAN+rVV10 failed our check. It missed them by 0.55 eV on average (23% of their mean), always binding too strongly, and changes between like cases by 0.14 eV (38%). The other methods' errors in the energies were 20% in rev-vdW-DF2, 8% in vdW-DF2 and 8% in RPBE. For CO and NO alone r²SCAN+rVV10's error was 51%, and it put CO on another site on 4 of 5 metals where it is measured on top. Against the RPA on its own structures, on Cu, Ru, Mo and TiN, r²SCAN+rVV10 bound molecules more strongly by 0.42 eV on average (44%, in 38 cases), and atoms and radicals by 0.45 eV (12%, in 17). rev-vdW-DF2 did so by 21% and 13%. In 70 random cases, two searches that were at least as thorough as this one differed by over 0.05 eV in five (by up to 1.2 eV, or about 50%), and in a sixth only one of them found a minimum with the molecule whole. So a lower structure is missed in a few per cent or more. In 25 cases, 1.3 to 2 times the area moved the energy by 0.02 eV on average (1%), and 0.19 at most. On ten metallic faces two more held layers moved CO's and O's energies by 0.06 eV on average (2%), and by 0.13 at most.", "adsorption_energy_eV": {"r²SCAN+rVV10": -4.81, "rev-vdW-DF2": -4.9, "vdW-DF2": -4.14, "RPBE": -4.31}, "agreement": "The 4 functionals agree on the sign. They span 0.76 eV, or 16% of r²SCAN+rVV10's value.", "in_r²SCAN+rVV10": {"geometry": {"about": "A bond here is a distance within 0.4 Å of the sum of two covalent radii, or 0.3 Å with H.", "binding": "Its C is bonded to 3 Mo of the surface; 1 of its H is bonded to 1 Mo of the surface.", "bonds_to_the_surface": {"adsorbate C (which had bonds to 2 H) to surface Mo": {"ang": [2.16, 2.18, 2.38], "bond_index_ICOBI": [0.6, 0.46, 0.39]}, "adsorbate H (which had bonds to 1 C) to surface Mo": {"ang": [2.03], "bond_index_ICOBI": [0.08]}}, "height_of_its_lowest_C_over_the_outermost_Mo_ang": 1.45, "its_most_changed_bonds_free_and_adsorbed_ang": {"C–H": [[1.078, 1.148], [1.078, 1.098]]}, "angles_free_and_adsorbed_deg": {"at its bonded C": [[134.1], [100.4]]}, "largest_move_in_the_slab_but_for_H_ang": {"Mo": 0.08}, "shortest_distance_to_its_periodic_images_ang": 9.4}, "parts_of_the_energy_eV": {"straining_the_slab": 0.09, "straining_the_adsorbate": 0.51, "joining_the_two_in_those_shapes": -5.41}, "rVV10's_term_within_the_whole_eV": -0.17, "bader_charges_e": {"net_on_the_adsorbate's_atoms": -0.86, "at_its_closest_bonds_before_and_after": {"adsorbate C (which had bonds to 2 H)": [-0.17, -0.91], "adsorbate H (which had bonds to 1 C)": [0.08, -0.02], "surface Mo": [-0.07, 0.22]}}, "dipole_of_the_free_adsorbate_debye": 0.57, "work_function_clean_and_covered_eV": [4.74, 4.53], "d_band_centre_of_the_clean_site_from_the_fermi_level_eV": {"Mo": -0.22}, "moments_muB": {"free_adsorbate": 2.0, "clean_slab": 0.0, "slab_with_the_adsorbate": 0.0, "of_which_on_the_adsorbate_by_hirshfeld": 0.0}, "vibrations": {"about": "Harmonic and unscaled. The slab is fixed. Modes against the surface are rough, and those under 100 cm⁻¹ aren't listed.", "free_per_cm": [3366, 3133, 1058], "adsorbed_per_cm": [3020, 2459, 1388, 676, 505, 457, 367, 253, 115], "change_of_zero_point_energy_on_adsorption_eV": 0.1}, "other_relaxed_structures": [{"binding": "Its C is bonded to 4 Mo of the surface.", "closest_bonds": ["adsorbate C (which had bonds to 2 H) to surface Mo, 2.15 Å", "adsorbate C (which had bonds to 2 H) to surface Mo, 2.15 Å"], "energy_from_the_same_zero_eV": -4.8}], "structure": {"about": "In Å, from the slab's nearest atom, with z along the outward normal.", "cell_ang": [[10.891, 0.0, 0.0], [-3.63, 10.268, 0.0], [0.0, 0.0, 24.0]], "adsorbate": ["C 0.74 1.46 1.44", "H 0.80 2.04 2.37", "H 0.72 0.39 1.86"], "nearest_atoms_of_the_slab": ["Mo 0.00 0.00 0.00", "Mo 1.88 2.61 0.02", "Mo -0.86 2.56 0.05", "Mo 2.77 0.02 0.04", "Mo 0.94 -2.54 -0.02", "Mo 0.93 1.30 -2.16", "Mo -2.70 0.02 -0.02", "Mo 0.93 5.15 -0.02", "Mo 4.58 2.58 -0.01", "Mo -1.78 -2.55 -0.03"]}}, "as_the_other_functionals_relaxed_it": {"rev-vdW-DF2": {"lattice_longer_by_percent": 0.1, "bond_from_its_C_to_Mo_ang": 2.19}, "vdW-DF2": {"lattice_longer_by_percent": 2.7, "binding": "Its C is bonded to 3 Mo of the surface, in a hollow with no atom of the next layer beneath it.", "bond_from_its_C_to_Mo_ang": 2.24}, "RPBE": {"lattice_longer_by_percent": 1.0, "bond_from_its_C_to_Mo_ang": 2.21}}, "orbital_levels_from_the_vacuum_eV": {"about": "An empty level within 1.2 eV of the vacuum is left out.", "r²SCAN+rVV10": {"free_adsorbate": {"highest_filled": -6.16, "lowest_empty": -2.29}}}, "runs_below": "They are those on the slab with its adsorbate, and any that ran out of memory. The references' had like inputs, and are left out with their warnings. The first steps were stopped after six on purpose, which the DFT code can call a failure.", "run_times": ["relaxations with a learned potential, and not DFT (67 atoms): 13 s on one shared H100.", "search for poses with the learned potential PET-MAD-S 1.6.0 and D3 (67 atoms): 417 s on 16 vCPUs (AMD EPYC).", "r²SCAN+rVV10 first steps from several poses in the DFT code, 2 runs (67 atoms): 1,305 to 1,309 s each on 8 vCPUs (AMD EPYC, Intel Xeon).", "r²SCAN+rVV10 forces at displaced structures, for vibrations, in the DFT code (67 atoms): 1,657 s on 8 vCPUs (AMD EPYC).", "r²SCAN+rVV10 single point (67 atoms): 2,402 s on 16 vCPUs (Intel Xeon).", "r²SCAN+rVV10 single point, 2 runs (67 atoms): 325 to 338 s each on 8 vCPUs (AMD EPYC).", "rev-vdW-DF2 relaxation (67 atoms): 267 s on 8 vCPUs (AMD EPYC).", "rev-vdW-DF2 single point (67 atoms): 108 s on 8 vCPUs (AMD EPYC).", "vdW-DF2 relaxation (67 atoms): 505 s on 8 vCPUs (Intel Xeon).", "vdW-DF2 single point (67 atoms): 98 s on 8 vCPUs (AMD EPYC).", "RPBE relaxation (67 atoms): 177 s on 8 vCPUs (AMD EPYC).", "RPBE single point (67 atoms): 72 s on 8 vCPUs (AMD EPYC)."]}